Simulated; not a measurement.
{"formula": "La4YS7", "space_group": "Cm", "property": "orbital make-up of the electronic states", "method": {"name": "r²SCAN+rVV10, with Löwdin's projections of the states", "program": "our DFT code", "known_error": "In our tests on 61 crystals, our DFT code and VASP agreed within 0.05 eV on a centre and 1 point on a share nine times in ten, but another choice of orbitals often changes a share by 10 to 60% of itself, and typically moves a centre by 0.1 eV, or by 0.3 for an early metal's d and 0.7 for a metal's p."}, "notes": ["Our DFT code projects the states on free atoms' orbitals, made orthogonal by Löwdin's method, and our own script averages over energy, so counts and shares are approximate.", "A shell's centre is the mean energy of the middle 80% of its filled states, over all its element's atoms, and its marks are the means around their 10% and 90% points. Its count includes its share of the bonds, so a formally empty shell has one too.", "Energies are from the Fermi level, and states are counted down to −12 eV, or −17 for La 5d, Y 4d and S 3p. A shell may have gaps between its marks, so its centre is a mean and needn't be a level. Weight in a distant band can pull a mark far out, and the centre too.", "Densities of states are of both spins, and are converged to about 5%, except beside narrow peaks and in dips. Those at the Fermi level are averaged over about 0.1 eV, so beside a steep edge they take in its tail.", "The rest of the states lies in shells that aren't named, such as most elements' outer s, or in no orbital, as between the atoms. Most metals' empty p shells aren't projected on, so their neighbours' counts and shares take in part of that weight.", "The d shells of La and Y are wide enough to take in part of the neighbours' states, so their weight in the filled states and at the Fermi level can be too high.", "The f shell of La is empty in the free atom, so its count is mixed in from other states, and its weight in the filled states and at the Fermi level depends much on the projection."], "structure": {"cell": {"a": 13.483, "b": 4.003, "c": 11.915, "beta": 105.76}, "sites": [["La", "2a", 0, 0, 0], ["La", "2a", 0.1122, 0, 0.4305], ["La", "2a", 0.304, 0, 0.198], ["La", "2a", 0.6984, 0, 0.8093], ["Y", "2a", 0.8877, 0, 0.5804], ["S", "2a", 0.0399, 0, 0.7797], ["S", "2a", 0.2719, 0, 0.651], ["S", "2a", 0.3391, 0, 0.9524], ["S", "2a", 0.4923, 0, 0.5059], ["S", "2a", 0.6608, 0, 0.0545], ["S", "2a", 0.7431, 0, 0.3628], ["S", "2a", 0.9595, 0, 0.2188]], "relaxed_in": "r²SCAN+rVV10", "starting_structure": "a calculated one from the Alexandria database"}, "values": {"filled_shells": {"La 5d": {"electrons_per_atom": 1.8, "centre_eV": null, "lower_mark_eV": null, "upper_mark_eV": -1.9}, "La 4f": {"electrons_per_atom": 0.2, "centre_eV": -3.36, "lower_mark_eV": -4.5, "upper_mark_eV": -1.7}, "Y 4d": {"electrons_per_atom": 1.8, "centre_eV": null, "lower_mark_eV": null, "upper_mark_eV": -1.8}, "S 3p": {"electrons_per_atom": 4.6, "centre_eV": -3.98, "lower_mark_eV": -5.1, "upper_mark_eV": -2.9}}, "states_at_the_fermi_level_per_eV_per_atom": 0.14, "mean_states_per_eV_per_atom_in_ranges_from_the_fermi_level": {"−1.5 to 0 eV": 0.056, "−0.3 to 0 eV": 0.14, "0 to 0.3 eV": 0.14, "0 to 1.5 eV": 0.92}, "shares_at_the_fermi_level_percent": {"La 5d": 63, "Y 4d": 15, "La 4f": 11, "S 3p": 7, "the rest": 5}, "states_at_the_fermi_level_per_eV_per_atom_of_its_element": {"La 5d": 0.27, "La 4f": 0.046, "Y 4d": 0.25, "S 3p": 0.016}}, "ground_state": {"method": "r²SCAN+rVV10", "program": "our DFT code", "energy_above_hull_meV_per_atom": 38, "magnetic_order": "none"}, "notes_on_the_results": {"notes": ["Part of La 5d lies far down, among the s bands, which pull its lower mark down to −12.3 eV, and can pull its centre too, which comes out at −4.87 eV, so neither is given as a value.", "Part of Y 4d lies far down, among the s bands, which pull its lower mark down to −12.4 eV, and can pull its centre too, which comes out at −4.99 eV, so neither is given as a value.", "Within 1.5 eV of the Fermi level the density of states, per eV and atom and averaged over about 0.1 eV, is highest (4.34) at the upper end of that range. Unaveraged, it is under 0.002, as in a gap or a very light band, from about −2.28 to −0.93 eV.", "The remaining notes are on the crystal's structure and ground state.", "The ground state's Fermi level lies about 0.9 eV above a gap of about 1.3 eV, with 1 electron between them for every 12 atoms."]}, "run_times": {"this_property": ["Our DFT code, r²SCAN+rVV10 single point with density of states (12 atoms, 243 k-points, 1,734-point k-mesh for the density of states): 2.2 min on 16 vCPUs (AMD EPYC)."]}}